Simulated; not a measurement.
{"formula": "GdBiO4", "space_group": "C2/c", "property": "surface energy and band edges", "of": {"face": "(1 1 0)", "termination": "O, with Bi at 0.73 Å beneath it as cut"}, "method": {"name": "r²SCAN on a slab, with HSE06 for the band edges that are marked so", "program": "dft", "known_error": "Magnets with a gap are untested, and on ten faces of other crystals ionisation energies were on average 0.8 eV too low in r²SCAN and 0.4 eV off in HSE06, and up to 1.7 and 1.1 too low."}, "notes": ["The slab was started in the crystal's magnetic order, and no other was tried at the face.", "The band edges are the crystal's own, and leave out the face's states in the gap.", "The moments are sizes, for each element's outermost atoms, however deep those lie. Each is within a sphere whose radius is about 0.4 of its atom's shortest bond, so a change in that bond at the face changes the value by that alone.", "The cut isn't flat, but goes round some atoms.", "The cut breaks 18.2 Bi–O (2.03 to 2.34 Å) and 6.1 Gd–O (2.36 Å) bonds per nm², for the two new faces together.", "The slab's atoms weren't shaken in DFT, so any distortion that orders the orbitals at the face may have been missed. In our tests with a U on six faces whose ions have a choice of orbitals, shaking lowered two surface energies, by 12 and 23%.", "The slab is bare and stoichiometric. A learned potential (PET-OMat, with Tb for Gd) chose its cut and starting positions, from which r²SCAN relaxed it, with its middle held. A reconstruction may have been missed.", "The remaining notes are on the crystal's structure and ground state.", "The gap in r²SCAN is typically 20 to 30% too narrow, by our tests.", "r²SCAN can choose the wrong magnetic order, or give one to a crystal that really has none."], "caution": "Some of these results are doubtful; see the notes after them.", "values": {"surface_energy_J_per_m2": 1.14, "ionisation_energy_eV": 5.62, "electron_affinity_eV": 4.43, "ionisation_energy_hse06_eV": 6.43, "electron_affinity_hse06_eV": 4.22, "gap_at_face_eV": 0.67, "filled_surface_states_above_valence_top_eV": 0.52, "tensile_surface_stress_averaged_over_directions_N_per_m": -0.3, "outer_atoms_move_out_from_slab_middle_A": {"O": -0.75}, "moment_within_spheres_of_topmost_atoms_μB": {"Gd": 6.85}, "their_moment_within_spheres_in_the_crystal_μB": {"Gd": 6.87}}, "structure": {"cell": {"a": 7.266, "b": 11.217, "c": 5.268, "beta": 130.63}, "sites": [["Gd", "4e", 0, 0.1359, 0.25], ["Bi", "4e", 0, 0.6015, 0.25], ["O", "8f", 0.1711, 0.2831, 0.6674], ["O", "8f", 0.2429, 0.4719, 0.2311]], "relaxed_in": "r²SCAN", "starting_structure": "a guess, made by putting other elements into another crystal's structure, and relaxing or resizing it with learned potentials", "slab": {"atoms": 60, "thickness_A": 24.7, "surface_cell": {"a": 5.27, "b": 6.68, "gamma": 69.3}}}, "ground_state": {"method": "r²SCAN", "program": "dft", "energy_above_hull_meV_per_atom": 6, "magnetic_order": "antiferromagnetic"}, "notes_on_the_results": {"notes": ["Relaxing forms new O–O bonds of 1.51 Å.", "It moves O atoms by up to 1.9 Å, so the values are of a face that has rearranged, and may no longer end as it was cut.", "The values leave out spin–orbit coupling, which takes the crystal's gap from 1.19 to 1.22 eV, and can move both band edges.", "Another cut of this face, which the learned potential puts about as low or lower, wasn't calculated to the end or failed a check.", "The remaining notes are on the crystal's structure and ground state.", "The crystal lies 6 meV per atom above another structure of this formula, one built by analogy with a form of PrBiO₄, in space group P2_1/c."]}, "run_times": {"this_property": ["The learned potential PET-OMat, first guess at the structure, which DFT may not use (12 atoms): 8 s on 4 vCPUs (AMD EPYC).", "The learned potential PET-OMat, screening and relaxations of candidate slabs, 3 runs (at most 96 atoms): from 40 s (1 face) to 7.9 min (13 faces) on 16 vCPUs, summing to 10 min.", "r²SCAN relaxation in a fixed cell, 6 runs (spin-polarised, cell with vacuum): from 29 s (24 atoms, 12 k-points, 7 steps) to 2.8 min (72 atoms, 9 k-points, 9 steps) on 16 vCPUs (AMD EPYC), summing to 10 min.", "r²SCAN single point, 13 runs (spin-polarised): from 18 s (12 atoms, 210 k-points) to 9.1 min (60 atoms, 99 k-points, cell with vacuum) on 16 vCPUs (AMD EPYC), summing to 23 min.", "r²SCAN single point, 4 runs (spin-polarised): from 24 s (12 atoms, 60 k-points) to 46 s (24 atoms, 9 k-points, cell with vacuum) on 4 vCPUs (AMD EPYC), summing to 2.1 min.", "r²SCAN single point with band energies, 3 runs (spin-polarised, cell with vacuum): from 86 s (36 atoms, 16 k-points, bands at 38 k-points) to 5.3 min (72 atoms, 20 k-points, bands at 20 k-points) on 16 vCPUs (AMD EPYC), summing to 10 min.", "r²SCAN single point with band energies (12 atoms, 45 k-points, bands at 1 k-point, spin-polarised): 16 s on 4 vCPUs (AMD EPYC).", "HSE06 single point with band energies (12 atoms, 45 k-points, bands at 2 k-points, spin-polarised): 32 s on 16 vCPUs (AMD EPYC).", "HSE06 single point, 3 runs (spin-polarised, cell with vacuum): from 65 s (24 atoms, 9 k-points) to 4.5 min (48 atoms, 9 k-points) on 16 vCPUs (AMD EPYC), summing to 8.5 min.", "Together these used 17 vCPU-hours.", "These runs were for 4 cuts of its faces together."]}}